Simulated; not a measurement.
{"formula": "La2FeRuAs2O2", "space_group": "P-4m2", "property": "electric field gradients and quadrupole couplings", "method": {"name": "r²SCAN", "program": "dft", "known_error": "These runs use the DFT code's usual PAW data, as the ground state did."}, "notes": ["The gradients are for atoms at rest. Vzz is the tensor's principal value of largest size. A coupling is the size of eQVzz/h, for the isotope's tabulated quadrupole moment Q (Stone, IAEA, INDC(NDS)-0833, 2021). A site's number counts its element's sites in the structure's order.", "The gradients are those of the magnetic state, whose order, uneven filling of the orbitals or slight distortion can give a site a gradient or an asymmetry that the structure's symmetry forbids. Where it makes a site's atoms differ, the largest is given. An NQR line leaves out the hyperfine field of that order, which would split it.", "The remaining notes are on the crystal's structure and ground state.", "r²SCAN can give a metal moments that are too large, or that the real one lacks, and can choose the wrong order."], "caution": "The crystal's structure or ground state is in some doubt; see the notes after the results.", "values": {"sites": {"La": {"Vzz_1e21_V_per_m2": 3.67, "asymmetry": 0.04, "isotope": "139La", "quadrupole_coupling_size_MHz": 18.3, "highest_NQR_line_MHz": 3.92}, "Fe": {"Vzz_1e21_V_per_m2": 1.56, "asymmetry": 0.0}, "Ru": {"Vzz_1e21_V_per_m2": 2.29, "asymmetry": 0.0, "isotope": "101Ru", "quadrupole_coupling_size_MHz": 25.4, "highest_NQR_line_MHz": 7.63}, "As": {"Vzz_1e21_V_per_m2": 1.53, "asymmetry": 0.2, "Vzz_axis": "at right angles to c", "isotope": "75As", "quadrupole_coupling_size_MHz": 11.5, "highest_NQR_line_MHz": 5.79}, "O1": {"Vzz_1e21_V_per_m2": 1.0, "asymmetry": 0.0, "isotope": "17O", "quadrupole_coupling_size_MHz": 0.62, "highest_NQR_line_MHz": 0.186}, "O2": {"Vzz_1e21_V_per_m2": 0.71, "asymmetry": 0.0, "isotope": "17O", "quadrupole_coupling_size_MHz": 0.439, "highest_NQR_line_MHz": 0.132}}}, "structure": {"cell": {"a": 4.076, "c": 8.727}, "sites": [["La", "2g", 0, 0.5, 0.36], ["Fe", "1a", 0, 0, 0], ["Ru", "1b", 0.5, 0.5, 0], ["As", "2g", 0, 0.5, 0.8492], ["O", "1c", 0.5, 0.5, 0.5], ["O", "1d", 0, 0, 0.5]], "relaxed_in": "r²SCAN", "starting_structure": "a calculated one from the Alexandria database"}, "ground_state": {"method": "r²SCAN", "program": "dft", "energy_above_hull_meV_per_atom": 40, "magnetic_order": "antiferromagnetic"}, "notes_on_the_results": {"notes": ["By Löwdin's projections in the DFT code, As's p orbital along the axis of Vzz holds 1.22 electrons, and the two across it 1.29 each on average. These counts move charge from anions to cations, so they compare only between sites with like neighbours, and to about 0.03 electron. In our tests an imbalance of under 0.2 electron followed the gradient poorly.", "At La, Fe, Ru, O1 and O2, a coarser mesh of k-points may change the gradient by up to a quarter, or by 0.04 × 10²¹ V/m² where it is small.", "The remaining notes are on the crystal's structure and ground state.", "The ground state's bands, in r²SCAN, touch or overlap only slightly, and that functional can close a real gap."]}, "run_times": {"this_property": ["r²SCAN single point with electric field gradients (16 atoms, 800 k-points, spin-polarised): 7.3 min on 16 vCPUs (Intel Xeon).", "r²SCAN single point with electric field gradients on a coarser k-mesh as a check (16 atoms, 288 k-points, spin-polarised): 5.3 min on 4 vCPUs (Intel Xeon).", "r²SCAN single point (16 atoms, 147 k-points, spin-polarised): 2.1 min on 4 vCPUs (AMD EPYC).", "Together these used 2.4 vCPU-hours."]}}